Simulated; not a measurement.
{"formula": "TlMnInBr4", "space_group": "P2_1/m", "property": "magnetic ground state among collinear orders", "method": {"name": "r²SCAN+U+rVV10 (U = 1.7 eV on Mn)", "program": "dft", "known_error": "On oxides and halides with a U in our tests, it told rightly whether a magnet has a net moment or is an antiferromagnet in 158 of 184, missed measured ordered moments by 0.3 μB on average, and gave an order to 10 of 11 that really have none. Its competing phases and elements may have used any of our builds. Put on one zero, their energies agreed within 0.13 meV per atom in nine of ten, but about one magnetic run in fifty ended in another state."}, "notes": ["The moments are spins alone, and a site's is that within a sphere whose radius is about 0.4 of its atom's shortest bond.", "The values with spin–orbit coupling rest on a further run, with no atom moved and the spins started along c. All the others leave it out.", "In our tests on five chlorides and bromides, the gap in r²SCAN with a U was up to 1.5 eV too narrow.", "With spin–orbit coupling a gap in r²SCAN+U+rVV10 is usually too narrow, so it needn't be nearer the real one than the gap without."], "caution": "Some of these results are doubtful; see the notes after them.", "structure": {"cell": {"a": 7.143, "b": 7.34, "c": 9.249, "beta": 109.08}, "sites": [["Tl", "2e", 0.2057, 0.25, 0.042], ["Mn", "2e", 0.7846, 0.25, 0.2097], ["In", "2e", 0.2691, 0.25, 0.5693], ["Br", "2e", 0.5652, 0.25, 0.3696], ["Br", "2e", 0.6074, 0.25, 0.9283], ["Br", "4f", -0.0271, 0.0085, 0.7199]], "relaxed_in": "r²SCAN+U+rVV10 (U = 1.7 eV on Mn)", "starting_structure": "a calculated one from the Alexandria database"}, "values": {"magnetic_order": "antiferromagnetic", "kind_of_order_is_decided_in_this_method": true, "net_moment_μB_per_formula_unit": 0.0, "site_moments_μB": {"Mn": [4.38, -4.38]}, "with_spin_orbit": {"sizes_of_spin_moments_μB": {"Mn": 4.38}}, "without_it_on_the_same_k_points": {"sizes_of_spin_moments_μB": {"Mn": 4.38}}, "list_of_orders": [{"order": "the ground state's order (spins opposed in half of the Mn–Mn pairs at 5.89 Å, half at 6.40 Å, half at 6.77 Å and all at 7.14 Å)", "energy_meV_per_magnetic_atom": -1.2}, {"order": "spins opposed in half of the Mn–Mn pairs at 5.89 Å, half at 6.40 Å, half at 6.77 Å and none at 7.14 Å", "energy_meV_per_magnetic_atom": -0.9}, {"order": "spins opposed in all of the Mn–Mn pairs at 5.89 Å, all at 6.40 Å, all at 6.77 Å and none at 7.14 Å", "energy_meV_per_magnetic_atom": -0.8}, {"order": "spins opposed in all of the Mn–Mn pairs at 5.89 Å, none at 6.40 Å, none at 6.77 Å and all at 7.14 Å", "energy_meV_per_magnetic_atom": -0.8}, {"order": "parallel spins", "energy_meV_per_magnetic_atom": 0}]}, "ground_state": {"method": "r²SCAN+U+rVV10", "program": "dft", "energy_above_hull_meV_per_atom": 64}, "notes_on_the_results": {"notes": ["By their coarse meshes of k-points, the list's energies can be several meV off.", "Spins are opposed in half of the Mn–Mn pairs at 5.89 Å and in half at 6.40 Å. The spins form alternating (110) layers, 5.0 Å apart.", "This is the lowest state found from ten collinear starts. The list's distances and energies, per Mn, are from rougher runs with fewer k-points, on the structure relaxed from parallel spins. With the full k-points, and relaxed only where that promised a gain, this state lies 1.2 meV per Mn below parallel spins. Relaxing this order promised next to no gain, so its structure is the one to which the parallel start relaxed. The list leaves out further states, from −0.8 up.", "The ground state's band edges weren't searched for again with spin–orbit coupling, so its gap with that may be too wide."]}}